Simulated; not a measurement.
{"material": "amorphous Si₀.₈Hf₀.₂O₁.₇₁N₀.₁₉ on 3C-SiC", "family": "amorphous insulators on silicon, germanium and other cubic channels", "design": {"channel": "3C-SiC", "host": "Si", "guest": "Hf", "share": 0.2, "nitrogen": 0.1}, "what": "one periodic stack of amorphous Si₀.₈Hf₀.₂O₁.₇₁N₀.₁₉ and 3C-SiC(001), with two interfaces", "formula": "Hf6C60N8O68Si94", "method": "A stack is periodic, with two abrupt interfaces on 3C-SiC(001), and has no native oxide, interlayer, hydrogen or fixed charge. Both of the channel's faces end in Si. The insulator has just enough extra anions to take the electrons of the faces' cut bonds. The insulator was melted and quenched between the faces by the learned potential PET-MAD, with every mass set to 25 u, under restraints that keep the channel whole, its back bonds free of anions, the anions apart and the film unpolarised. Then r²SCAN relaxed it for up to about eight steps at one k-point, with the channel's inner planes held, and lined up the two sides by the potentials at their atoms. The insulator's edges are medians over 6 cells of the glass alone, which PET-MAD quenched and r²SCAN relaxed. They are from PBE0 with 1/ε∞ of exact exchange, in one snapshot of PET-MAD's zero-point and 300 K vibrations. The channel's edges are HSE06's at r²SCAN's lattice, with the valence edge raised as spin–orbit coupling raises r²SCAN's. The code is our DFT code, but for the channel's lattice and spin–orbit shift and the glass's ε∞, which are VASP's.", "check_against_measurements": {"summary": "This method failed its check, against internal photoemission from one group on 12 channels and photoemission from seven groups on silicon. Between channels, a change in the insulator's conduction edge over the channel's valence edge was 0.68 eV off (root mean square), where 0.5 was allowed and predicting no change gives 0.70. A change of insulator was 0.69 eV off for electrons, against 0.64, and 0.87 for holes, against 0.92. Without silica, both were about twice as far off as predicting no change. Against internal photoemission, the conduction edges of insulators other than silica lay 0.5 eV too low on silicon, on average, and 0.5 eV too high on germanium. Barriers for holes were 0.7 eV too high on average, and Al₂O₃'s and HfO₂'s on silicon 0.9 to 2.3 eV too high. Nine of the alloy channels weren't compared, SiGe among them. The channel's gap, which the barrier for electrons subtracts, is unchecked, as are the density, the permittivity and the bonds.", "properties": {}}, "caveats": ["The potential feels no long-range field, and it sets where the ions near the interface end up, and so the interface's dipole. Melting eight pairs again in r²SCAN moved their mean barriers by up to 0.7 eV, and the standard errors leave that out.", "A stack has a gap if r²SCAN gives it over 0.3 eV at its one k-point. The others are averaged in, and the mean is unsound if they are the majority.", "By our own rule, a cell is partly crystallised if its cations' strongest Bragg peak is over half a perfect crystal's. Glassy ones have 0.15 to 0.4 of it, and some lie between.", "The hybrid's gaps of these glasses can miss those of real films by about 2 eV either way. Silica's is 9.9 eV against a measured 8.9 (Afanas'ev and Stesmans, 2000)."], "against_photoemission": "This very pair wasn't compared. In the check's SiO₂ on 3C-SiC, the insulator's conduction edge over the channel's valence edge is within 0.1 eV of one group's measured value, and the barrier for holes is 1.09 eV above what follows from that group's gap of the insulator. Nitrogen moves the valence edge, and this design may miss by another amount.", "this_stack": {"electron_barrier_ev": 2.854, "hole_barrier_ev": 2.485, "r2scan_gap_at_one_k_point_ev": 1.958}, "mean_of_all_stacks": {"electron_barrier_ev": 3.14, "hole_barrier_ev": 2.196, "percent_with_a_gap": 80.0}, "partly_crystallised": false, "strongest_bragg_peak_of_the_cations": 0.251, "mean_atom_of_the_channel_faces": {"bonds_to_insulator_anions": 2.05, "bonds_to_insulator_cations": 0.0, "bonds_along_the_face": 0.0, "share_with_under_four_bonds": 0.0}, "largest_force_left_ev_angstrom": 0.041, "quench_ps": 13.8, "structure_from_learned_potential": {"lattice_angstrom": [[8.708, 4.354, 0.0], [-4.354, 8.708, 0.0], [0.0, 0.0, 29.784]], "sites_fractional": [["Si", 0.9969, 0.0013, 0.4361], ["Si", 0.2804, 0.094, 0.434], ["Si", 0.2145, 0.4071, 0.4347], ["Si", 0.5004, 0.5018, 0.4363], ["Si", 0.4334, 0.8061, 0.4403], ["Si", 0.7137, 0.9061, 0.4353], ["Si", 0.5612, 0.1954, 0.443], ["Si", 0.9288, 0.3101, 0.4425], ["Si", 0.7859, 0.5959, 0.4356], ["Si", 0.0662, 0.7018, 0.4413], ["C", 0.249, 0.2509, 0.3995], ["C", 0.3482, 0.9425, 0.4029], ["C", 0.4541, 0.6541, 0.4019], ["C", 0.5468, 0.3464, 0.4031], ["C", 0.6482, 0.0591, 0.4045], ["C", 0.75, 0.7509, 0.4001], ["C", 0.8498, 0.445, 0.4034], ["C", 0.9498, 0.1562, 0.4032], ["C", 0.0445, 0.8493, 0.4015], ["C", 0.1502, 0.5609, 0.4039], ["Si", 0.0981, 0.2013, 0.3645], ["Si", 0.1987, 0.895, 0.3657], ["Si", 0.3003, 0.6059, 0.3662], ["Si", 0.4, 0.2993, 0.3644], ["Si", 0.4992, 0.0005, 0.3658], ["Si", 0.6008, 0.7009, 0.3642], ["Si", 0.7001, 0.3951, 0.3664], ["Si", 0.7986, 0.1061, 0.3666], ["Si", 0.8989, 0.7996, 0.364], ["Si", 1.0, 0.5012, 0.3659], ["C", 0.15, 0.05, 0.3289], ["C", 0.45, 0.15, 0.3289], ["C", 0.35, 0.45, 0.3289], ["C", 0.65, 0.55, 0.3289], ["C", 0.55, 0.85, 0.3289], ["C", 0.85, 0.95, 0.3289], ["C", 0.75, 0.25, 0.3289], ["C", 0.05, 0.35, 0.3289], ["C", 0.95, 0.65, 0.3289], ["C", 0.25, 0.75, 0.3289], ["Si", 0.0, 0.0, 0.2924], ["Si", 0.3, 0.1, 0.2924], ["Si", 0.2, 0.4, 0.2924], ["Si", 0.5, 0.5, 0.2924], ["Si", 0.4, 0.8, 0.2924], ["Si", 0.7, 0.9, 0.2924], ["Si", 0.6, 0.2, 0.2924], ["Si", 0.9, 0.3, 0.2924], ["Si", 0.8, 0.6, 0.2924], ["Si", 0.1, 0.7, 0.2924], ["C", 0.25, 0.25, 0.2558], ["C", 0.35, 0.95, 0.2558], ["C", 0.45, 0.65, 0.2558], ["C", 0.55, 0.35, 0.2558], ["C", 0.65, 0.05, 0.2558], ["C", 0.75, 0.75, 0.2558], ["C", 0.85, 0.45, 0.2558], ["C", 0.95, 0.15, 0.2558], ["C", 0.05, 0.85, 0.2558], ["C", 0.15, 0.55, 0.2558], ["Si", 0.1, 0.2, 0.2193], ["Si", 0.2, 0.9, 0.2193], ["Si", 0.3, 0.6, 0.2193], ["Si", 0.4, 0.3, 0.2193], ["Si", 0.5, 1.0, 0.2193], ["Si", 0.6, 0.7, 0.2193], ["Si", 0.7, 0.4, 0.2193], ["Si", 0.8, 0.1, 0.2193], ["Si", 0.9, 0.8, 0.2193], ["Si", 1.0, 0.5, 0.2193], ["C", 0.15, 0.05, 0.1827], ["C", 0.45, 0.15, 0.1827], ["C", 0.35, 0.45, 0.1827], ["C", 0.65, 0.55, 0.1827], ["C", 0.55, 0.85, 0.1827], ["C", 0.85, 0.95, 0.1827], ["C", 0.75, 0.25, 0.1827], ["C", 0.05, 0.35, 0.1827], ["C", 0.95, 0.65, 0.1827], ["C", 0.25, 0.75, 0.1827], ["Si", 0.0, 0.0, 0.1462], ["Si", 0.3, 0.1, 0.1462], ["Si", 0.2, 0.4, 0.1462], ["Si", 0.5, 0.5, 0.1462], ["Si", 0.4, 0.8, 0.1462], ["Si", 0.7, 0.9, 0.1462], ["Si", 0.6, 0.2, 0.1462], ["Si", 0.9, 0.3, 0.1462], ["Si", 0.8, 0.6, 0.1462], ["Si", 0.1, 0.7, 0.1462], ["C", 0.25, 0.25, 0.1096], ["C", 0.35, 0.95, 0.1096], ["C", 0.45, 0.65, 0.1096], ["C", 0.55, 0.35, 0.1096], ["C", 0.65, 0.05, 0.1096], ["C", 0.75, 0.75, 0.1096], ["C", 0.85, 0.45, 0.1096], ["C", 0.95, 0.15, 0.1096], ["C", 0.05, 0.85, 0.1096], ["C", 0.15, 0.55, 0.1096], ["Si", 0.0999, 0.1933, 0.0747], ["Si", 0.194, 0.8962, 0.0716], ["Si", 0.2998, 0.5989, 0.073], ["Si", 0.3997, 0.3006, 0.0745], ["Si", 0.4995, 0.0011, 0.0738], ["Si", 0.6021, 0.7047, 0.0713], ["Si", 0.6991, 0.4065, 0.0736], ["Si", 0.7969, 0.0964, 0.0731], ["Si", 0.8998, 0.7998, 0.0694], ["Si", 0.0026, 0.4999, 0.0735], ["C", 0.1404, 0.0466, 0.0348], ["C", 0.445, 0.1504, 0.0383], ["C", 0.3528, 0.4471, 0.0362], ["C", 0.6539, 0.56, 0.0327], ["C", 0.5477, 0.8569, 0.0343], ["C", 0.8382, 0.95, 0.0305], ["C", 0.7442, 0.2507, 0.0413], ["C", 0.0517, 0.3415, 0.0409], ["C", 0.9602, 0.6482, 0.0342], ["C", 0.2455, 0.7441, 0.0354], ["Si", 0.9811, 0.0253, 0.9948], ["Si", 0.2958, 0.095, 0.002], ["Si", 0.2021, 0.3752, 0.0039], ["Si", 0.5017, 0.4997, 0.0001], ["Si", 0.3911, 0.8097, 0.003], ["Si", 0.6743, 0.9232, 0.9901], ["Si", 0.5929, 0.2126, 0.0063], ["Si", 0.899, 0.2963, 0.0076], ["Si", 0.825, 0.5897, 0.9949], ["Si", 0.1153, 0.6636, 0.9919], ["O", 0.1966, 0.906, 0.8754], ["O", 0.2449, 0.6675, 0.5583], ["O", 0.8611, 0.2806, 0.4911], ["N", 0.8758, 0.2105, 0.6977], ["O", 0.1532, 0.0633, 0.6856], ["O", 0.3215, 0.3527, 0.7449], ["O", 0.582, 0.2651, 0.8777], ["O", 0.3678, 0.7546, 0.4867], ["O", 0.8637, 0.0767, 0.5649], ["O", 0.1158, 0.7629, 0.7413], ["O", 0.6813, 0.8119, 0.8511], ["Si", 0.2758, 0.7673, 0.7562], ["O", 0.6968, 0.5201, 0.6484], ["N", 0.182, 0.7161, 0.9404], ["O", 0.1401, 0.0508, 0.4621], ["Si", 0.9301, 0.3481, 0.6616], ["Si", 0.8337, 0.7631, 0.8305], ["O", 0.6013, 0.5953, 0.7258], ["Si", 0.997, 0.1068, 0.6695], ["O", 0.1372, 0.5009, 0.9771], ["O", 0.0052, 0.9255, 0.9535], ["Si", 0.3445, 0.8765, 0.855], ["O", 0.5783, 0.8614, 0.4633], ["O", 0.8427, 0.5485, 0.5613], ["Si", 0.5311, 0.2567, 0.5425], ["Si", 0.3993, 0.8017, 0.6651], ["O", 0.383, 0.3299, 0.5476], ["Si", 0.6424, 0.4724, 0.7583], ["O", 0.7466, 0.1413, 0.7805], ["Hf", 0.7743, 0.2266, 0.9178], ["Si", 0.201, 0.614, 0.6076], ["O", 0.3201, 0.8453, 0.8015], ["Si", 0.2981, 0.101, 0.6616], ["O", 0.3608, 0.4853, 0.9189], ["O", 0.4138, 0.1341, 0.4631], ["Si", 0.4118, 0.9731, 0.5761], ["O", 0.641, 0.088, 0.9714], ["Si", 0.4401, 0.2392, 0.7426], ["Si", 0.6812, 0.654, 0.6818], ["O", 0.1201, 0.7741, 0.4872], ["Si", 0.6117, 0.7475, 0.5976], ["O", 0.5932, 0.5947, 0.5774], ["O", 0.9863, 0.4762, 0.6868], ["Hf", 0.031, 0.8153, 0.9005], ["O", 0.4386, 0.6587, 0.9741], ["O", 0.8028, 0.4153, 0.7547], ["Si", 0.2532, 0.3181, 0.5821], ["Hf", 0.9151, 0.2685, 0.5551], ["O", 0.3635, 0.8445, 0.7152], ["O", 0.9224, 0.6407, 0.4636], ["Si", 0.9162, 0.6891, 0.5804], ["N", 0.873, 0.6601, 0.9457], ["O", 0.5553, 0.3518, 0.9758], ["O", 0.8492, 0.3955, 0.8934], ["O", 0.8546, 0.9527, 0.4629], ["O", 0.8382, 0.4263, 0.9809], ["O", 0.7793, 0.0884, 0.8748], ["Si", 0.3315, 0.6462, 0.9248], ["O", 0.2764, 0.9387, 0.5463], ["O", 0.4621, 0.9918, 0.8597], ["O", 0.9992, 0.8329, 0.5641], ["O", 0.8295, 0.7087, 0.6935], ["O", 0.6438, 0.5494, 0.4626], ["O", 0.2824, 0.7036, 0.6445], ["O", 0.6434, 0.8426, 0.9425], ["Si", 0.5999, 0.7496, 0.8959], ["O", 0.8291, 0.6951, 0.782], ["O", 0.6513, 0.3395, 0.569], ["O", 0.3174, 0.4431, 0.8289], ["O", 0.0364, 0.6264, 0.6125], ["Hf", 0.6106, 0.1027, 0.8349], ["O", 0.5851, 0.479, 0.8069], ["O", 0.0791, 0.3622, 0.4622], ["O", 0.369, 0.9588, 0.6342], ["Hf", 0.4903, 0.4471, 0.8663], ["O", 0.356, 0.4536, 0.4618], ["Si", 0.2467, 0.7881, 0.5219], ["O", 0.2902, 0.1908, 0.6163], ["O", 0.5093, 0.8438, 0.5697], ["O", 0.9363, 0.9782, 0.6422], ["O", 0.4107, 0.1499, 0.6969], ["O", 0.2523, 0.2377, 0.9754], ["Si", 0.8898, 0.935, 0.5914], ["O", 0.3496, 0.9534, 0.9758], ["O", 0.9036, 0.6421, 0.8632], ["O", 0.114, 0.2928, 0.5539], ["Si", 0.2601, 0.4731, 0.7793], ["O", 0.4681, 0.1571, 0.7869], ["N", 0.4222, 0.7424, 0.8862], ["Si", 0.7731, 0.2496, 0.7425], ["O", 0.3329, 0.6121, 0.7592], ["O", 0.0358, 0.2372, 0.6367], ["Hf", 0.9697, 0.6199, 0.7387], ["O", 0.8431, 0.3637, 0.6139], ["O", 0.504, 0.1042, 0.5644], ["Si", 0.8166, 0.5574, 0.9023], ["O", 0.0975, 0.4925, 0.7736], ["N", 0.5631, 0.7591, 0.6536], ["O", 0.245, 0.4555, 0.6121], ["N", 0.6421, 0.5802, 0.8985], ["O", 0.597, 0.3165, 0.731], ["N", 0.7791, 0.7967, 0.5947], ["Si", 0.711, 0.4805, 0.5945], ["O", 0.6042, 0.2468, 0.4934], ["O", 0.9412, 0.881, 0.8421], ["N", 0.9248, 0.1733, 0.9692]]}, "structure_after_r2scan": {"lattice_angstrom": [[8.708, 4.354, 0.0], [-4.354, 8.708, 0.0], [0.0, 0.0, 29.784]], "sites_fractional": [["Si", 0.9995, 0.0014, 0.4363], ["Si", 0.2842, 0.0952, 0.4347], ["Si", 0.2166, 0.4078, 0.4349], ["Si", 0.5023, 0.5023, 0.4364], ["Si", 0.4365, 0.8058, 0.4398], ["Si", 0.7157, 0.9069, 0.4351], ["Si", 0.5657, 0.1949, 0.4421], ["Si", 0.9323, 0.3088, 0.4429], ["Si", 0.7889, 0.5968, 0.4359], ["Si", 0.0706, 0.7012, 0.4417], ["C", 0.2504, 0.2511, 0.3999], ["C", 0.3499, 0.9432, 0.4033], ["C", 0.4558, 0.654, 0.4018], ["C", 0.5483, 0.3468, 0.4031], ["C", 0.6503, 0.0592, 0.404], ["C", 0.7516, 0.751, 0.4003], ["C", 0.8512, 0.4445, 0.4042], ["C", 0.952, 0.156, 0.4034], ["C", 0.0471, 0.849, 0.4021], ["C", 0.152, 0.5608, 0.404], ["Si", 0.0997, 0.2017, 0.3647], ["Si", 0.2001, 0.8955, 0.3659], ["Si", 0.3015, 0.6059, 0.3662], ["Si", 0.4008, 0.2994, 0.3646], ["Si", 0.5004, 0.0007, 0.3659], ["Si", 0.6022, 0.7011, 0.3643], ["Si", 0.7011, 0.3954, 0.3666], ["Si", 0.8002, 0.1062, 0.3665], ["Si", 0.9005, 0.7997, 0.3644], ["Si", 0.001, 0.5011, 0.3663], ["C", 0.15, 0.05, 0.3289], ["C", 0.45, 0.15, 0.3289], ["C", 0.35, 0.45, 0.3289], ["C", 0.65, 0.55, 0.3289], ["C", 0.55, 0.85, 0.3289], ["C", 0.85, 0.95, 0.3289], ["C", 0.75, 0.25, 0.3289], ["C", 0.05, 0.35, 0.3289], ["C", 0.95, 0.65, 0.3289], ["C", 0.25, 0.75, 0.3289], ["Si", 0.0, 0.0, 0.2924], ["Si", 0.3, 0.1, 0.2924], ["Si", 0.2, 0.4, 0.2924], ["Si", 0.5, 0.5, 0.2924], ["Si", 0.4, 0.8, 0.2924], ["Si", 0.7, 0.9, 0.2924], ["Si", 0.6, 0.2, 0.2924], ["Si", 0.9, 0.3, 0.2924], ["Si", 0.8, 0.6, 0.2924], ["Si", 0.1, 0.7, 0.2924], ["C", 0.25, 0.25, 0.2558], ["C", 0.35, 0.95, 0.2558], ["C", 0.45, 0.65, 0.2558], ["C", 0.55, 0.35, 0.2558], ["C", 0.65, 0.05, 0.2558], ["C", 0.75, 0.75, 0.2558], ["C", 0.85, 0.45, 0.2558], ["C", 0.95, 0.15, 0.2558], ["C", 0.05, 0.85, 0.2558], ["C", 0.15, 0.55, 0.2558], ["Si", 0.1, 0.2, 0.2193], ["Si", 0.2, 0.9, 0.2193], ["Si", 0.3, 0.6, 0.2193], ["Si", 0.4, 0.3, 0.2193], ["Si", 0.5, 1.0, 0.2193], ["Si", 0.6, 0.7, 0.2193], ["Si", 0.7, 0.4, 0.2193], ["Si", 0.8, 0.1, 0.2193], ["Si", 0.9, 0.8, 0.2193], ["Si", 1.0, 0.5, 0.2193], ["C", 0.15, 0.05, 0.1827], ["C", 0.45, 0.15, 0.1827], ["C", 0.35, 0.45, 0.1827], ["C", 0.65, 0.55, 0.1827], ["C", 0.55, 0.85, 0.1827], ["C", 0.85, 0.95, 0.1827], ["C", 0.75, 0.25, 0.1827], ["C", 0.05, 0.35, 0.1827], ["C", 0.95, 0.65, 0.1827], ["C", 0.25, 0.75, 0.1827], ["Si", 0.0, 0.0, 0.1462], ["Si", 0.3, 0.1, 0.1462], ["Si", 0.2, 0.4, 0.1462], ["Si", 0.5, 0.5, 0.1462], ["Si", 0.4, 0.8, 0.1462], ["Si", 0.7, 0.9, 0.1462], ["Si", 0.6, 0.2, 0.1462], ["Si", 0.9, 0.3, 0.1462], ["Si", 0.8, 0.6, 0.1462], ["Si", 0.1, 0.7, 0.1462], ["C", 0.25, 0.25, 0.1096], ["C", 0.35, 0.95, 0.1096], ["C", 0.45, 0.65, 0.1096], ["C", 0.55, 0.35, 0.1096], ["C", 0.65, 0.05, 0.1096], ["C", 0.75, 0.75, 0.1096], ["C", 0.85, 0.45, 0.1096], ["C", 0.95, 0.15, 0.1096], ["C", 0.05, 0.85, 0.1096], ["C", 0.15, 0.55, 0.1096], ["Si", 0.1007, 0.1936, 0.0746], ["Si", 0.1956, 0.8947, 0.0715], ["Si", 0.297, 0.6027, 0.0716], ["Si", 0.3993, 0.3012, 0.0739], ["Si", 0.5, 0.0006, 0.0738], ["Si", 0.6015, 0.7047, 0.0714], ["Si", 0.6995, 0.4036, 0.0738], ["Si", 0.7984, 0.0943, 0.0733], ["Si", 0.9019, 0.7962, 0.0695], ["Si", 0.0039, 0.4991, 0.0739], ["C", 0.1436, 0.0469, 0.0357], ["C", 0.4469, 0.1502, 0.0383], ["C", 0.3498, 0.4482, 0.0355], ["C", 0.6513, 0.5575, 0.0325], ["C", 0.5508, 0.8572, 0.0341], ["C", 0.8438, 0.947, 0.0306], ["C", 0.7454, 0.2481, 0.0416], ["C", 0.0524, 0.343, 0.0409], ["C", 0.9584, 0.6416, 0.0357], ["C", 0.246, 0.7481, 0.0355], ["Si", 0.9901, 0.02, 0.9957], ["Si", 0.2979, 0.0952, 0.0027], ["Si", 0.2004, 0.3758, 0.0029], ["Si", 0.4984, 0.497, 0.9995], ["Si", 0.3896, 0.8112, 0.0045], ["Si", 0.6825, 0.9232, 0.9919], ["Si", 0.5951, 0.2096, 0.0058], ["Si", 0.9007, 0.292, 0.0089], ["Si", 0.8217, 0.5785, 0.9986], ["Si", 0.0785, 0.6488, 0.9777], ["O", 0.2448, 0.9332, 0.8755], ["O", 0.2662, 0.6589, 0.5583], ["O", 0.8746, 0.2717, 0.4927], ["N", 0.9157, 0.2028, 0.698], ["O", 0.1936, 0.0589, 0.6865], ["O", 0.369, 0.3485, 0.7451], ["O", 0.6168, 0.2655, 0.8783], ["O", 0.377, 0.7496, 0.4865], ["O", 0.8993, 0.0701, 0.566], ["O", 0.1501, 0.7522, 0.7425], ["O", 0.7189, 0.81, 0.8525], ["Si", 0.3105, 0.761, 0.7565], ["O", 0.7313, 0.5115, 0.6488], ["N", 0.1887, 0.7063, 0.9322], ["O", 0.143, 0.0504, 0.4627], ["Si", 0.967, 0.3395, 0.6611], ["Si", 0.87, 0.7615, 0.8309], ["O", 0.6374, 0.5853, 0.7268], ["Si", 0.0372, 0.0995, 0.6698], ["O", 0.1363, 0.4899, 0.971], ["O", 0.0242, 0.9239, 0.9533], ["Si", 0.3864, 0.8789, 0.8542], ["O", 0.5802, 0.8638, 0.463], ["O", 0.8786, 0.5414, 0.5623], ["Si", 0.5602, 0.2513, 0.5422], ["Si", 0.434, 0.7954, 0.6651], ["O", 0.4154, 0.3287, 0.5493], ["Si", 0.6853, 0.4665, 0.7597], ["O", 0.7935, 0.1405, 0.7825], ["Hf", 0.8049, 0.2365, 0.9185], ["Si", 0.2309, 0.608, 0.6085], ["O", 0.3504, 0.8411, 0.8021], ["Si", 0.3378, 0.0961, 0.6618], ["O", 0.3922, 0.4873, 0.9189], ["O", 0.4183, 0.1372, 0.4635], ["Si", 0.4418, 0.9644, 0.5751], ["O", 0.6462, 0.0849, 0.9717], ["Si", 0.4848, 0.2327, 0.7422], ["Si", 0.7153, 0.6446, 0.6825], ["O", 0.1305, 0.7663, 0.4883], ["Si", 0.6459, 0.7408, 0.5979], ["O", 0.6299, 0.5878, 0.5777], ["O", 0.0233, 0.4672, 0.6867], ["Hf", 0.0759, 0.8491, 0.8951], ["O", 0.44, 0.6628, 0.9743], ["O", 0.8462, 0.4106, 0.7554], ["Si", 0.2846, 0.313, 0.5828], ["Hf", 0.9466, 0.2618, 0.5542], ["O", 0.3969, 0.838, 0.7153], ["O", 0.9254, 0.6427, 0.4639], ["Si", 0.9491, 0.6823, 0.5821], ["N", 0.9081, 0.6442, 0.9521], ["O", 0.5551, 0.3493, 0.9764], ["O", 0.8911, 0.4006, 0.8927], ["O", 0.8567, 0.953, 0.4628], ["O", 0.8323, 0.4166, 0.9798], ["O", 0.8189, 0.0922, 0.8773], ["Si", 0.3487, 0.6465, 0.9235], ["O", 0.302, 0.9294, 0.5479], ["O", 0.5099, 0.9867, 0.8586], ["O", 0.0343, 0.8251, 0.5655], ["O", 0.8635, 0.6981, 0.6954], ["O", 0.6462, 0.55, 0.4626], ["O", 0.3169, 0.6982, 0.6442], ["O", 0.6714, 0.8369, 0.9441], ["Si", 0.6314, 0.7492, 0.8971], ["O", 0.8661, 0.6756, 0.7853], ["O", 0.6838, 0.3309, 0.5688], ["O", 0.3582, 0.4375, 0.8291], ["O", 0.067, 0.6225, 0.6155], ["Hf", 0.6549, 0.1038, 0.8353], ["O", 0.6278, 0.4686, 0.8083], ["O", 0.0819, 0.3643, 0.463], ["O", 0.4051, 0.9529, 0.6343], ["Hf", 0.5261, 0.4475, 0.8676], ["O", 0.358, 0.4538, 0.462], ["Si", 0.2589, 0.7817, 0.5224], ["O", 0.3262, 0.1867, 0.6169], ["O", 0.5413, 0.836, 0.5703], ["O", 0.9774, 0.97, 0.6428], ["O", 0.4534, 0.144, 0.6964], ["O", 0.253, 0.2365, 0.9759], ["Si", 0.9253, 0.9286, 0.5923], ["O", 0.3504, 0.9541, 0.9761], ["O", 0.9439, 0.6591, 0.8686], ["O", 0.1465, 0.2864, 0.554], ["Si", 0.3019, 0.466, 0.7792], ["O", 0.513, 0.1481, 0.7861], ["N", 0.4519, 0.7415, 0.8863], ["Si", 0.8165, 0.2445, 0.7431], ["O", 0.3716, 0.6077, 0.7602], ["O", 0.0735, 0.2296, 0.6366], ["Hf", 0.0061, 0.6062, 0.7396], ["O", 0.8769, 0.3535, 0.6141], ["O", 0.532, 0.0972, 0.5633], ["Si", 0.8562, 0.56, 0.9037], ["O", 0.1388, 0.4808, 0.7732], ["N", 0.5976, 0.7504, 0.6542], ["O", 0.2743, 0.4494, 0.6134], ["N", 0.6805, 0.5813, 0.9004], ["O", 0.6423, 0.3094, 0.7317], ["N", 0.8133, 0.7911, 0.5957], ["Si", 0.7454, 0.4717, 0.5948], ["O", 0.62, 0.2421, 0.4917], ["O", 0.9766, 0.8852, 0.8356], ["N", 0.9342, 0.1693, 0.971]]}, "definitions": "The barrier for holes is the channel's valence edge less the insulator's, and that for electrons is the insulator's conduction edge less the channel's. By our own rule, the glass's valence edge passes over one filled level for every 20 anions, which in oxides usually puts it 0.2 to 0.7 eV under the highest, and with nitrogen can put it further. Its conduction edge passes over up to as many empty levels that are spread over fewer than ten atoms.", "run_times": ["r²SCAN and HSE06 on the channel's crystal in our DFT code (8 atoms): 9 s on 16 vCPUs (AMD EPYC).", "melt, quench and vibrations of the glass with PET-MAD, 6 runs (116 atoms): 3,209 to 3,481 s each on 4 vCPUs (AMD EPYC).", "r²SCAN relaxation of the glass in our DFT code, 6 runs (116 atoms): 228 to 942 s each on 16 vCPUs (AMD EPYC, Intel Xeon).", "levels of the glass in our DFT code, once with HSE06 and twice with dielectric-dependent PBE0, 6 runs (116 atoms): 462 to 1,252 s each on 16 vCPUs (AMD EPYC, Intel Xeon).", "melt and quench of the insulator on the channel with PET-MAD, 10 runs (236 atoms): 994 to 2,784 s each on 16 vCPUs (AMD EPYC).", "r²SCAN relaxation of the stack in our DFT code, 10 runs (236 atoms): 103 to 239 s each on 16 vCPUs (AMD EPYC, Intel Xeon)."]}